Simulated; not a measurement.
{"formula": "CsAlSiO4", "space_group": "Pna2_1", "property": "dielectric response", "method": {"name": "r²SCAN perturbation theory, at 0 K", "program": "dft", "known_error": "In our tests against measurements, in r²SCAN, electronic permittivities of main-group and closed-shell compounds were typically 4% too high (65 crystals), and static ones under 20 were 4% off (85, mostly measured at room temperature)."}, "notes": ["The indices and the reflectance, at normal incidence, hold well below the gap and above the vibrations, and the polarisability is by Clausius and Mossotti's relation. A single permittivity is a mean over directions, and the single index and the reflectance follow from the mean electronic permittivity. The principal indices are listed lowest first, and the birefringence is their spread.", "Tensors have x along a and y in the plane of a and b, and a Born tensor is that of the atom at its site's listed position, with a row for each direction of the field. An element's sites are numbered in the structure's order.", "The listed frequencies are harmonic, at Γ and transverse, with each degenerate set given once. Stability away from Γ wasn't calculated.", "The static permittivity is for a cell that keeps its shape, so it leaves out any part from a piezoelectric strain.", "The remaining notes are on the crystal's structure and ground state.", "The gap in r²SCAN is typically 20 to 30% too narrow, by our tests."], "structure": {"cell": {"a": 8.936, "b": 9.446, "c": 5.436}, "sites": [["Cs", "4a", -0.0007, 0.2017, 0], ["Al", "4a", 0.1834, 0.4158, 0.4912], ["Si", "4a", 0.1899, 0.5846, 0.991], ["O", "4a", 0.0098, 0.5883, 0.9908], ["O", "4a", 0.2476, 0.2438, 0.4552], ["O", "4a", 0.2517, 0.487, 0.766], ["O", "4a", 0.2519, 0.5192, 0.2484]], "relaxed_in": "r²SCAN", "starting_structure": "a calculated one from the Materials Project"}, "values": {"static_permittivity": 6.85, "electronic_permittivity": 2.51, "ionic_permittivity": 4.33, "refractive_index": 1.59, "principal_refractive_indices": [1.585, 1.585, 1.585], "birefringence": 0.001, "reflectance_below_the_gap": 0.051, "electronic_polarisability_Å3_per_formula_unit": 9.18, "static_permittivity_tensor": [[6.67, 0, 0], [0, 6.73, 0], [0, 0, 7.14]], "electronic_permittivity_tensor": [[2.51, 0, 0], [0, 2.51, 0], [0, 0, 2.51]], "born_charges_e": [{"site": "Cs", "mean": 1.33, "tensor": [[1.39, 0, 0], [0, 1.29, 0.04], [0, 0.04, 1.32]]}, {"site": "Al", "mean": 2.72, "tensor": [[2.64, -0.19, -0.02], [-0.03, 2.76, 0.07], [0, -0.02, 2.75]]}, {"site": "Si", "mean": 3.09, "tensor": [[3.03, 0.21, -0.03], [0.04, 3.12, -0.05], [-0.01, -0.01, 3.11]]}, {"site": "O1", "mean": -1.78, "tensor": [[-2.69, 0, 0], [0.01, -1.28, 0.02], [0, 0.01, -1.37]]}, {"site": "O2", "mean": -1.81, "tensor": [[-1.48, 0.67, -0.02], [0.55, -2.59, 0.03], [-0.02, 0.05, -1.36]]}, {"site": "O3", "mean": -1.77, "tensor": [[-1.44, 0.09, 0.03], [0.1, -1.68, -0.51], [0.03, -0.49, -2.19]]}, {"site": "O4", "mean": -1.77, "tensor": [[-1.44, -0.02, -0.1], [0, -1.62, 0.47], [-0.11, 0.47, -2.26]]}], "infrared_active_frequencies_cm-1": [45, 49, 53, 57, 58, 60, 62, 72, 75, 81, 100, 103, 106, 113, 126, 140, 149, 162, 189, 220, 222, 231, 253, 286, 323, 341, 344, 354, 373, 377, 384, 390, 420, 423, 426, 442, 448, 528, 542, 593, 600, 663, 663, 667, 673, 676, 682, 722, 961, 961, 961, 977, 986, 1028, 1035, 1045, 1057, 1061, 1124, 1127], "permittivity_that_each_adds": [0.0, 0.0, 0.12, 0.1, 0.0, 0.0, 0.0, 0.86, 0.81, 0.78, 0.05, 0.0, 0.1, 0.0, 0.01, 0.0, 0.0, 0.0, 0.0, 0.0, 0.0, 0.06, 0.0, 0.03, 0.0, 0.01, 0.03, 0.0, 0.02, 0.09, 0.03, 0.03, 0.25, 0.01, 0.25, 0.0, 0.05, 0.01, 0.05, 0.11, 0.0, 0.0, 0.0, 0.0, 0.01, 0.0, 0.0, 0.0, 0.0, 0.0, 0.16, 0.0, 0.11, 0.06, 0.0, 0.04, 0.04, 0.0, 0.0, 0.03], "other_optical_frequencies_cm-1": [45, 56, 64, 70, 78, 196, 255, 269, 310, 328, 351, 382, 408, 442, 589, 678, 751, 961, 1006, 1070, 1117], "highest_polar_longitudinal_frequency_cm-1": 1162}, "measured": ["Measured on CsAlSiO4 (phase not stated): refractive index 1.574 (at 589 nm)."], "ground_state": {"method": "r²SCAN", "program": "dft", "energy_above_hull_meV_per_atom": 0, "magnetic_order": "none"}, "notes_on_the_results": {"notes": ["Of the 4.33 that the ions add to the mean permittivity, 0.86 comes from the vibration at 72 cm⁻¹ (kinetic energy 41% O, 38% Cs, 11% Si and 11% Al), 0.81 from that at 75 cm⁻¹ (42% Cs and 40% O) and 0.78 from that at 81 cm⁻¹ (50% Cs, 30% O and 11% Si). The lowest vibration that adds 0.1 or more is at 53 cm⁻¹ (95% Cs), and adds 0.12. The polar vibrations' mean frequency, weighted by what each adds and taken over inverse squares, is 91 cm⁻¹.", "The lowest optical vibration's kinetic energy is 49% Cs and 35% O, and the highest one's 78% O and 19% Si."]}, "run_times": {"this_property": ["r²SCAN DFPT Γ-point phonons, permittivity and Born charges with their ground state (28 atoms, 24 k-points, further k-points of its own for the field's response): 80 s on 16 vCPUs (Intel Xeon)."]}}